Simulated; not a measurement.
{"formula": "CaRuAl11", "space_group": "C2/m", "property": "Mössbauer parameters", "of": {"nucleus": "99Ru"}, "method": {"name": "r²SCAN", "program": "dft", "known_error": "In our tests its isomer shifts missed 11 measured ones by 0.06 mm/s on average, of a range of 1.9."}, "notes": ["The parameters are for atoms at rest. Velocities are for the γ ray of 89.4 keV. The coupling is eQVzz, for the excited level's tabulated quadrupole moment Q of +231 mb (Stone, IAEA, INDC(NDS)-0833, 2021).", "The isomer shift is against Ru metal, from the density at the nucleus by a straight line that is fitted to the measured shifts of 11 sites. Four of those are complex ions, which we calculated in salts of our own choice. We haven't compared this nucleus's calculated couplings with measured ones.", "Where the asymmetry is near 1, the signs and Vzz's axis say little."], "caution": "Some of these results are doubtful; see the notes after them.", "structure": {"cell": {"a": 5.233, "b": 12.739, "c": 7.02, "beta": 111.01}, "sites": [["Ca", "2a", 0, 0, 0], ["Ru", "2d", 0, 0.5, 0.5], ["Al", "2c", 0, 0, 0.5], ["Al", "4e", 0.25, 0.25, 0], ["Al", "8j", 0.1055, 0.3916, 0.2242], ["Al", "8j", 0.187, 0.1732, 0.3603]], "relaxed_in": "r²SCAN", "starting_structure": "a calculated one from the Alexandria database"}, "values": {"sites": {"Ru": {"isomer_shift_mm_per_s": -0.41, "quadrupole_coupling_mm_per_s": 0.07, "Vzz_1e21_V_per_m2": 0.91, "asymmetry": 0.89, "Vzz_axis": "along a (towards a neighbouring Al)"}}}, "ground_state": {"method": "r²SCAN", "program": "dft", "energy_above_hull_meV_per_atom": 41, "magnetic_order": "none"}, "notes_on_the_results": {"notes": ["At Ru, a coarser mesh of k-points changes the quadrupole coupling by 0.01 mm/s.", "By Löwdin's projections, Ru's d orbitals hold 7.71 electrons, and dxy + dx²−y² − (dxz + dyz)/2 − dz² is +0.06, with z along the axis of Vzz. These counts move charge from anions to cations, so they compare only between sites with like neighbours, and to about 0.03 electron. A positive imbalance makes Vzz more positive, but uneven p orbitals, which aren't counted, often outweigh it."]}, "run_times": {"this_property": ["r²SCAN single point with electric field gradients, 2 runs (13 atoms): 10 s (450 k-points) and 13 s (900 k-points) on 16 vCPUs (AMD EPYC).", "r²SCAN single point (13 atoms, 450 k-points): 10 s on 16 vCPUs (AMD EPYC).", "Together these used 8.8 vCPU-minutes."]}}